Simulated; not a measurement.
{"film": "amorphous In–Ga–Sn–Zn oxide (In:Ga:Sn:Zn = 2:1:1:2)", "defect": "one added H", "series": "Added H atoms in amorphous In–Ga–Sn–Zn oxide (In:Ga:Sn:Zn = 2:1:1:2), from site to site", "method": "Plane-wave PAW DFT in our DFT code, at the one k-point (¼, ¼, ¼) and at the film's own fixed lattice. r²SCAN found the structures, with the middle of a smooth cutoff at 330 eV in the searches and then at 540 eV. HSE06, DD-PBE0 and HISS are single points at those structures, at 510 eV. DD-PBE0 has 1/ε∞ = 0.259 of exact exchange, by the film's calculated ε∞, and HISS is a double range-separated hybrid. An even number of electrons was relaxed without spin, and then tested for a lower magnetic state in r²SCAN, but in the hybrids only at saddles with a narrow gap. \"HSE06, relaxed\" is no single point, but has each structure converged again in HSE06. At each charge DFT relaxed starting structures about the site, and for a full shell that stayed there a learned potential proposed more. The lowest form at the site was taken, which needn't be the lowest in the cell. Where hops were searched, it then settled, step by step, into any lower minimum that it reaches with its electrons kept, either over less than 0.2 eV or, if that minimum is no hop away, by a way no higher than its lowest hop. Values are for the settled form unless they say otherwise. H was searched throughout one sphere, of radius 3.5 Å about an O, so its forms lie at different places. At +1 it's a hydroxyl. At −1 it was searched as H⁻ on metal, and separately as a hydroxyl beside two electrons that metals trap within 4.2 Å of the H, and a level takes the lower of those in each method unless it says otherwise. That second search mostly began by drawing two metals together as the O between them made way, or by making room for a lone pair on any Sn, Sb or Ge. It had no learned potential, hops or settling, so how fast its form arises is unknown, and charge 0 wasn't started from it. A formation energy has the Fermi level at the conduction edge, counts O from ½O₂ and H from ½H₂ at rest, and has Kumagai and Oba's correction for a charge's images. A level (q/q′) is the Fermi level at which those charges tie. Levels are counted from the same method's conduction edge in the perfect cell, with its atoms at rest, so a negative one is in the gap and a positive one in the band. That edge is at Γ, from a 2×2×2 mesh. Electrons that spread over more than a quarter of the atoms are the band's, and give no value. Atoms' shares and charges, lengths and harmonic wavenumbers are r²SCAN's. A free energy adds the ideal gas and three modes for each atom that comes or goes, and no other change in the film's vibrations or edges. To see whether the glass itself had relaxed, each full shell's form was undone, with any missing O put back in the best of up to 25 holes. A form one hop away wasn't, and may include such a gain. It's the end of one of the lowest few hops, and others may end lower. A metal counts as bonded to O and to H within 2.65 and 2.45 Å for In, 2.35 and 2.2 Å for Ga, 2.6 and 2.35 Å for Sn and 2.5 and 2.25 Å for Zn. A bond to O is broken or made if it passes that by 0.15 Å on both sides. Coordinates are in Å from the O, the vacant site, the H or the middle of two H.", "film's_making": "The film is modelled by 6 cubic and periodic cells of 145 atoms, with no surface and no hydrogen of their own. They're fully oxidised (In at +3, Ga at +3, Sn at +4, Zn at +2), so no cation dopes them, and they have no carriers. A learned potential cooled each from a melt, at 30 K/ps from 1,900 to 700 K, at no pressure. Its cations began mixed at random, and cells so small can't show whether they would separate. 1 more of this film's cells was dropped for beginning to crystallise. r²SCAN relaxed the cells to zero pressure, though a cube keeps a shear stress, mostly of 1 to 2 GPa, and aged them: it put a vacancy (neutral, and +2) or a proton at each O, or a hydride beside each metal atom, relaxed, undid that and relaxed again, and kept forms that were over 0.04 eV lower with no O–O or metal–metal bond. A wider search can still find lower ones. A sputtered or ALD film isn't made so, and its structure may differ.", "known_errors": "A random sample of defects was repeated, across some tens of amorphous oxides of In or Sn with various other cations. At the same structures, 34 r²SCAN levels differed in VASP by 0.03 eV, and 70 formation energies by 0.05 (root mean squares; 2 and 4% of the gap). From each method's conduction edge, 136 levels lay on average 0.53 eV higher in r²SCAN than in the RPA with G₀W₀'s edge, and 0.38 higher in HSE06 (20 and 14% of G₀W₀'s gap). DD-PBE0's and HISS's differed from the RPA's by 2 and 4% of it (root mean squares), though their gaps are 19 and 23% wider. None of those was a one-electron level, or that of a hydroxyl's own search. At 16 sites in ten oxides with other cations than In, Ga and Zn, about 50% more starts were added to r²SCAN's search for a hydroxyl at −1. Fourteen kept their energy within 0.05 eV. One came out 0.09 eV higher, and one 0.74 lower, which lowers its level by about a third of r²SCAN's gap. The following tests are of the same methods in amorphous In–Ga–Zn oxides. At 34 sites r²SCAN's search was repeated with twice the effort and another seed. Of their 60 forms, 49 kept their energy within 0.05 eV. Seven came out lower, by up to 0.4 eV (about 30% of r²SCAN's gap), and four higher, by up to 0.75. Forms in five compositions were relaxed again in cells eight times as large, in r²SCAN at the lower cutoff and with no new search. Some bare vacancies then gave their electrons to the band, and fell by 0.4 to 1.5 eV (30% of r²SCAN's gap or more), so the small cell can hold forms that a film wouldn't. They were all three neutral ones whose filled level lay within 0.3 eV of the conduction edge, three of 13 from there to 0.7, and seven of nine at +1 within 0.6, but none of 13 deeper forms. With electrons kept at the defect, 39 levels moved by 0.05 eV (root mean square; 4% of that gap), and 81 formation energies by 0.06, but 20 others, in which more than five atoms move over 0.5 Å, by 0.18 (15%). Those tests were made before the hydroxyl was searched at −1. With about twice the starts its energy stayed within 0.05 eV at 17 of 24 sites, fell at six, by up to 0.3 eV (about 25% of r²SCAN's gap), and rose at one, by 0.4. A site then also starts from the whole cell's other minima, which lowered about one in eight, by a median of 0.3 eV and up to 1.2. Others may be missed by as much. In cells eight times as large, 20 forms with two electrons trapped beside one H were relaxed again too. Five of the nine whose filled level lay over r²SCAN's conduction edge or within 0.3 eV of it gave them to the band, but none of 11 deeper ones. With their electrons kept, their levels moved by 0.05 eV (root mean square; 3% of r²SCAN's gap). With the hydroxyl, 13 r²SCAN levels differed in VASP by 0.02 eV (2% of the gap), and 11 lay on average 0.57 eV over the RPA's, HSE06's 0.36 over, DD-PBE0's 0.04 under and HISS's 0.06 over (19, 12, 1 and 2% of G₀W₀'s gap). The correction for images puts its whole charge at the H, which by a model of two point charges lowers its level by about 0.02 eV.", "lab_check": "Nothing that this method gives for defects in this film has been checked against measurements. Against six measured amorphous oxides with Sn or Mg, HSE06's gaps were on average 31% too narrow, and HISS's and DD-PBE0's 12 and 15% off (root mean squares). What follows is of the same method in oxides of In, Ga and Zn alone. We found no measured thermodynamic level or formation energy of this defect in an amorphous film, so those and their trends with composition are unchecked. r²SCAN and HSE06 make H a shallow donor in crystalline ZnO, In₂O₃ and β-Ga₂O₃, as H or muonium is observed to be, while DD-PBE0 and HISS put its (+1/−1) level 0.3 eV under β-Ga₂O₃'s conduction edge. In dense amorphous InGaZnO₄ each method makes the lowest H⁺ stabler than the lowest H⁻ up to the conduction edge, in all eight cells, and in HSE06 no neutral atom was stable at any of 58 sites, as measured carriers and muons imply. A hydroxyl beside two trapped electrons, which was searched after that check, is stabler than the cell's lowest H⁺ at the edge in one of them in DD-PBE0 and HISS, and in none in r²SCAN or HSE06. With no bar set, H⁻'s filled level there (at the 50 or so sites where it stood out from the valence band) was on average 27% shallower in HSE06 than a measured state that grows with H but may be OH's, and 3 to 6% deeper in HISS and DD-PBE0. Five of hydrogen's harmonic wavenumbers in crystalline ZnO and In₂O₃ were 5.3% from measured ones in r²SCAN (root mean square, with the stretches' anharmonicity taken out), which just misses our bar of 5%. HSE06's gap of amorphous InGaZnO₄ is 21% under measured ones, and DD-PBE0's and HISS's are 8 to 9% over.", "cell": {"atoms": "In20 Ga10 Sn10 Zn20 O85", "side_Å": 12.12, "film's_density_g/cm³": 6.36}, "site": "cell 5, site 130, an O that was chosen at random, apart from its cell's others", "cell's_gap_eV": {"r²SCAN": 1.31, "HSE06": 2.38, "DD-PBE0": 3.16, "HISS": 3.33, "HSE06, relaxed": 2.43}, "calculated_static_permittivity_in_the_correction": 14.9, "charges": [{"charge": "+1", "starting_structures": "55, of which 12 went to another place or bonding", "hydrogen_is": "a hydroxyl", "hydrogen": [{"nearest_O_Å": 1.002, "next_O_Å": 1.58, "between_those_O_Å": 2.55, "nearest_O's_metals": "Sn at 2.08 Å (6 O), In at 2.13 Å (6 O)", "Bader_charge_e": 0.62}], "from_the_chosen_site_Å": 2.32, "film's_change": {"furthest_move": "Zn by 1.26 Å", "move_over_0.5_Å": "3 Zn, 7 O and 1 In", "bonds_broken": "3 In–O and 4 Zn–O", "bonds_made": "4 In–O and 3 Zn–O"}, "atoms_within_3.5_Å_xyz": "H 0.00 0.00 0.00; O -0.92 0.38 0.14; O 1.28 -0.90 0.24; Zn 1.97 1.01 0.51; Sn -2.17 -1.28 0.03; O 1.50 1.77 -1.16; Zn 0.60 -2.05 1.63; O -0.87 -2.21 -1.33; In -1.79 1.69 -1.28; Sn 1.25 -2.41 -1.20; O -1.34 -2.37 1.50; O 0.99 2.17 2.02; O 1.24 -1.12 -2.81; Zn 1.90 0.79 -2.69; Zn -0.76 -1.16 -3.09; O -3.19 -0.08 -1.35", "H's_wavenumbers_cm⁻¹": [2959, 1175, 951], "formation_energy_eV": {"r²SCAN": -1.37, "HSE06": -1.3, "DD-PBE0": -0.97, "HISS": -1.11, "HSE06, relaxed": -1.27}, "of_which_the_images'_correction_in_r²SCAN_eV": 0.05}, {"charge": "0", "searched_without": "any start from the hydroxyl beside trapped electrons, which with one electron may be a form too, and the lowest", "starting_structures": "2, of which 2 gave electrons to the conduction band", "no_form": "r²SCAN found none here, and the hybrids weren't tried."}, {"charge": "−1", "searched_as": "H⁻ on metal", "starting_structures": "45, of which 6 went to another place or bonding and 6 gave electrons to the conduction band", "hydrogen_is": "H on metal", "hydrogen": [{"nearest_O_Å": 2.532, "its_metals": "Zn at 1.66 Å (3 O), In at 1.82 Å (5 O)", "Bader_charge_e": -0.45}], "from_the_chosen_site_Å": 1.5, "film's_change": {"furthest_move": "O by 1.35 Å", "move_over_0.5_Å": "3 O and 3 Zn", "bonds_broken": "1 In–O and 6 Zn–O", "bonds_made": "2 In–O and 2 Zn–O"}, "atoms_within_3.5_Å_xyz": "H 0.00 0.00 0.00; Zn 1.48 -0.11 -0.75; In -1.32 0.72 1.03; O -1.09 -0.87 -2.11; O 2.34 1.00 0.59; Zn -0.36 -2.35 -1.16; O -0.54 -0.50 2.65; O -2.51 -1.03 0.47; O 1.23 0.78 -2.44; O 1.68 -2.11 -0.94; O -2.07 2.04 -0.80; O -0.51 2.64 1.48; Zn 1.37 2.64 0.83; O -0.32 -3.09 0.68; Zn -0.93 1.17 -2.82; Zn 2.25 -0.01 2.30; Sn -1.62 -2.19 2.01; O 1.94 -1.93 2.19", "H's_wavenumbers_cm⁻¹": [1865, 721, 486], "highest_filled_Kohn–Sham_level_with_over_8%_on_H,_where_near_or_over_the_valence_edge_eV": {"r²SCAN": -1.03, "HSE06": -2.0, "DD-PBE0": -2.77, "HISS": -2.87, "HSE06, relaxed": -2.07}, "formation_energy_eV": {"r²SCAN": 1.28, "HSE06": 1.08, "DD-PBE0": 0.73, "HISS": 0.55, "HSE06, relaxed": 1.02}, "of_which_the_images'_correction_in_r²SCAN_eV": 0.07}, {"charge": "−1", "searched_as": "a hydroxyl beside two trapped electrons", "starting_structures": "113, of which 57 gave electrons to the conduction band, 19 went to another place or bonding and 1 trapped their charge elsewhere in the film", "hydrogen_is": "a hydroxyl", "hydrogen": [{"nearest_O_Å": 0.973, "next_O_Å": 2.06, "between_those_O_Å": 2.58, "nearest_O's_metals": "Zn at 2.02 Å (5 O), Zn at 2.06 Å (4 O), In at 2.23 Å (6 O)", "Bader_charge_e": 0.59}], "trapped_electrons": {"of_the_highest_filled_level": "Sn with 4 O has 26% (and gains 0.92 e), In with 5 O has 6% (and gains 0.17 e)", "closest_of_those_metals": "Sn–In at 3.09 Å, against 3.46 in the perfect film"}, "from_the_chosen_site_Å": 1.24, "film's_change": {"furthest_move": "O by 3.75 Å", "move_over_0.5_Å": "15 O, 7 Zn, 2 Sn, 4 In and 2 Ga", "bonds_broken": "4 In–O, 2 Ga–O, 4 Sn–O and 9 Zn–O", "bonds_made": "5 In–O, 2 Ga–O, 2 Sn–O and 6 Zn–O"}, "atoms_within_3.5_Å_xyz": "H 0.00 0.00 0.00; O -0.03 0.86 0.44; O 1.37 0.00 -1.54; O -1.40 -1.18 -1.28; Zn 0.44 1.75 -1.36; In -1.86 0.49 1.66; Zn 1.75 1.66 0.95; Zn 2.39 -1.25 -0.39; O 2.41 -0.30 1.32; O -0.70 -1.06 2.47; O -2.60 1.31 -0.23; Zn -0.57 -2.91 -1.07; Zn 1.24 -1.02 2.77; O 1.50 -2.98 -0.79; O 1.21 3.20 -0.35; Zn -1.74 -0.21 -2.99; O -3.00 -1.45 1.06", "H's_wavenumbers_cm⁻¹": [3614, 977, 719], "trapped_electrons'_Kohn–Sham_level_eV": {"r²SCAN": -0.73, "HSE06": -1.38, "DD-PBE0": -2.11, "HISS": -2.01, "HSE06, relaxed": -1.41}, "formation_energy_eV": {"r²SCAN": 0.47, "HSE06": 0.17, "DD-PBE0": -0.19, "HISS": -0.47, "HSE06, relaxed": 0.12}, "relaxed_at_+1,_in_r²SCAN_at_the_lower_cutoff": {"over_the_form_given_at_+1_eV": 1.16, "film's_furthest_atom_from_its_first_place_Å": 3.04}}], "level_(+1/−1)_from_the_conduction_edge_eV": {"r²SCAN": 0.92, "HSE06": 0.73, "DD-PBE0": 0.39, "HISS": 0.32, "HSE06, relaxed": 0.69}, "that_level_with_each_form_at_−1_eV": {"searched as H⁻ on metal": {"r²SCAN": 1.32, "HSE06": 1.19, "DD-PBE0": 0.85, "HISS": 0.83, "HSE06, relaxed": 1.15}, "searched as a hydroxyl beside two trapped electrons": {"r²SCAN": 0.92, "HSE06": 0.73, "DD-PBE0": 0.39, "HISS": 0.32, "HSE06, relaxed": 0.69}}, "stable_charge_at_the_conduction_edge,_before_any_hop": {"r²SCAN": "+1", "HSE06": "+1", "DD-PBE0": "+1", "HISS": "+1", "HSE06, relaxed": "+1"}, "those_methods_agree_on_it": true, "notes": ["In the second form at −1, the film doesn't go back once the defect is undone, but in r²SCAN stays 0.50 eV over where it began."], "note_on_the_runs": "A run of rough relaxations has up to four, with the time of all and the steps of the longest.", "run_times": ["rough r²SCAN relaxations of a search, in our DFT code, 63 runs (145 to 146 atoms): 60 to 3,078 s each on 4 vCPUs (AMD EPYC, AMD EPYC 9755, Intel Xeon).", "relaxations with a learned potential, and not DFT, 2 runs (146 atoms): 5 to 6 s each on one shared H100.", "r²SCAN relaxation and single point, in our DFT code, 7 runs (145 to 146 atoms): 114 to 325 s each on 8 vCPUs (AMD EPYC, AMD EPYC 9755, Intel Xeon).", "single points in HSE06, DD-PBE0, HISS, with the search for lower states, in our DFT code, 4 runs (145 to 146 atoms): 37 to 49 s each on one H100.", "HSE06 relaxation and single point, in our DFT code, 4 runs (145 to 146 atoms): 22 to 24 s each on one H100.", "r²SCAN force constants by finite differences, in our DFT code, 3 runs (146 atoms): 169 to 528 s each on 8 vCPUs (AMD EPYC, AMD EPYC 9755, Intel Xeon).", "the molecule H₂ in each method, in our DFT code (2 atoms): 61 s on one H200.", "single points in r²SCAN, HSE06, DD-PBE0, HISS, with the search for lower states, in our DFT code (145 atoms): 97 s on one H100.", "single points in HSE06, with the search for lower states, in our DFT code (145 atoms): 36 s on one H100."]}